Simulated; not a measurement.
{"film": "amorphous In–Zn oxide (In:Zn = 2:1)", "defect": "two H in an oxygen vacancy", "series": "Pairs of H in oxygen vacancies in amorphous In–Zn oxide (In:Zn = 2:1), from site to site", "method": "Plane-wave PAW DFT in our DFT code, at the one k-point (¼, ¼, ¼) and at the film's own fixed lattice. r²SCAN found the structures, with the middle of a smooth cutoff at 330 eV in the searches and then at 540 eV. HSE06, DD-PBE0 and HISS are single points at those structures, at 510 eV. DD-PBE0 has 1/ε∞ = 0.246 of exact exchange, by the film's calculated ε∞, and HISS is a double range-separated hybrid. An even number of electrons was relaxed without spin, and then tested for a lower magnetic state in r²SCAN, but in the hybrids only at saddles with a narrow gap. \"HSE06, relaxed\" is no single point, but has each structure converged again in HSE06. At each charge DFT relaxed starting structures about the site, and for a full shell that stayed there a learned potential proposed more. The lowest form at the site was taken, which needn't be the lowest in the cell. Where hops were searched, it then settled, step by step, into any lower minimum that it reaches with its electrons kept, either over less than 0.2 eV or, if that minimum is no hop away, by a way no higher than its lowest hop. Values are for the settled form unless they say otherwise. At charge 0 only forms with both H on metals were searched, and others may lie lower. At +2, which was searched less widely, the pair is H₂, or one H on metal with a hydroxyl near it. A formation energy has the Fermi level at the conduction edge, counts O from ½O₂ and H from ½H₂ at rest, and has Kumagai and Oba's correction for a charge's images. A level (q/q′) is the Fermi level at which those charges tie. Levels are counted from the same method's conduction edge in the perfect cell, with its atoms at rest, so a negative one is in the gap and a positive one in the band. That edge is at Γ, from a 2×2×2 mesh. Electrons that spread over more than a quarter of the atoms are the band's, and give no value. Atoms' shares and charges, lengths and harmonic wavenumbers are r²SCAN's. A free energy adds the ideal gas and three modes for each atom that comes or goes, and no other change in the film's vibrations or edges. To see whether the glass itself had relaxed, each full shell's form was undone, with any missing O put back in the best of up to 25 holes. A form one hop away wasn't, and may include such a gain. It's the end of one of the lowest few hops, and others may end lower. In, Ga and Zn count as bonded to O within 2.65, 2.35 and 2.5 Å, and to H within 2.45, 2.2 and 2.25. A bond to O is broken or made if it passes that by 0.15 Å on both sides. Coordinates are in Å from the O, the vacant site, the H or the middle of two H.", "film's_making": "The film is modelled by 8 cubic, periodic and stoichiometric cells of 168 atoms, with no surface and no hydrogen of their own. A learned potential cooled each from a melt, at 30 K/ps from 1,900 to 700 K, at no pressure. Most compositions were cooled more slowly, but those like this one then tend to crystallise. r²SCAN relaxed the cells to zero pressure, though a cube keeps a shear stress of about 1 GPa, and aged them: it put a vacancy (neutral, and +2) or a proton at each O, or a hydride beside each metal atom, relaxed, undid that and relaxed again, and kept any form that was over 0.04 eV lower with no O–O or metal–metal bond. A wider search can still find lower ones. A sputtered or ALD film isn't made so, and its structure may differ.", "known_errors": "At 34 sites r²SCAN's search was repeated with twice the effort and another seed. Of their 60 forms, 49 kept their energy within 0.05 eV. Seven came out lower, by up to 0.4 eV (about 30% of r²SCAN's gap), and four higher, by up to 0.75. Forms in five compositions were relaxed again in cells eight times as large, in r²SCAN at the lower cutoff and with no new search. Some bare vacancies then gave their electrons to the band, and fell by 0.4 to 1.5 eV (30% of r²SCAN's gap or more), so the small cell can hold forms that a film wouldn't. They were all three neutral ones whose filled level lay within 0.3 eV of the conduction edge, three of 13 from there to 0.7, and seven of nine at +1 within 0.6, but none of 13 deeper forms. With electrons kept at the defect, 39 levels moved by 0.05 eV (root mean square; 4% of that gap), and 81 formation energies by 0.06, but 20 others, in which more than five atoms move over 0.5 Å, by 0.18 (15%). At the same structures, 16 r²SCAN levels differed in VASP by 0.04 eV, and 40 formation energies by 0.07 (root mean squares; 3 and 5% of the gap). From each method's conduction edge, 29 levels lay on average 0.57 eV higher in r²SCAN than in the RPA with G₀W₀'s edge, and 0.40 higher in HSE06 (19 and 14% of G₀W₀'s gap). DD-PBE0's and HISS's differed from the RPA's by 2 and 5% of it (root mean squares), though their gaps are 17% wider.", "lab_check": "We found no measured thermodynamic level or formation energy of this defect in an amorphous film, so those and their trends with composition are unchecked. HSE06's gap of amorphous InGaZnO₄ is 21% under measured ones, and DD-PBE0's and HISS's are 8 to 9% over.", "cell": {"atoms": "In48 Zn24 O96", "side_Å": 13.01, "film's_density_g/cm³": 6.48}, "site": "cell 6, site 77 (InZn2), an O that was chosen at random, apart from its cell's others", "that_O_in_the_perfect_film": {"its_metals_(and_how_many_O_each_has)": "Zn at 1.87 Å (4 O), In at 2.04 Å (5 O), Zn at 2.05 Å (5 O)", "Bader_charge_e": -1.27, "electron's_potential_energy_over_the_mean_at_O_eV": 0.33, "atoms_within_3.5_Å_xyz": "O 0.00 0.00 0.00; Zn 0.28 -1.59 0.94; In -1.08 1.70 0.27; Zn 1.67 0.46 -1.10; O 0.55 0.55 -2.77; O 2.11 -1.56 -1.35; O -2.90 0.53 0.43; O 2.52 1.75 0.05; O -1.94 1.75 -1.70; In -2.75 -0.29 -1.65; O -1.22 -1.97 2.38; O 2.05 -2.41 1.35"}, "cell's_gap_eV": {"r²SCAN": 0.78, "HSE06": 1.84, "DD-PBE0": 2.48, "HISS": 2.74, "HSE06, relaxed": 1.9}, "calculated_static_permittivity_in_the_correction": 14.2, "charges": [{"charge": "+2", "starting_structures": "31, of which 3 went to another place or bonding", "hydrogen_is": "one H on metal and a hydroxyl", "hydrogen": [{"nearest_O_Å": 2.868, "its_metals": "Zn at 1.74 Å (3 O), In at 2.04 Å (4 O)", "other_H_Å": 2.18, "Bader_charge_e": -0.44}, {"nearest_O_Å": 0.969, "next_O_Å": 2.39, "between_those_O_Å": 2.84, "nearest_O's_metals": "Zn at 2.00 Å (4 O), In at 2.32 Å (6 O), In at 2.46 Å (6 O)", "other_H_Å": 2.18, "Bader_charge_e": 0.56}], "from_the_chosen_site_Å": 1.55, "film's_change": {"furthest_move": "Zn by 0.69 Å", "move_over_0.5_Å": "1 Zn", "bonds_broken": "2 Zn–O", "bonds_made": "1 Zn–O"}, "atoms_within_3.5_Å_xyz": "H 0.13 -0.07 -1.08; H -0.13 0.07 1.08; O -0.13 0.33 2.01; Zn 0.88 -1.64 -1.11; In -0.99 1.62 -1.30; O -1.16 -2.07 0.92; O -2.71 0.35 -1.08; Zn -0.78 -1.41 2.72; Zn 1.90 -2.02 1.62; In -2.88 -1.41 0.04; O -1.84 2.62 0.39; O 2.97 -0.20 1.31; O 2.25 -2.55 -0.17; O 2.65 1.61 -1.50; O 1.48 2.79 1.39; In 1.96 1.05 2.69", "H's_wavenumbers_cm⁻¹": [3684, 1196, 870, 702, 664, 590], "formation_energy_eV": {"r²SCAN": 1.26, "HSE06": 1.35, "DD-PBE0": 1.92, "HISS": 2.24, "HSE06, relaxed": 1.4}, "of_which_the_images'_correction_in_r²SCAN_eV": 0.35, "to_add_for_a_free_energy_eV": {"for its O, against 0.2 bar of O₂": {"100 °C": -0.37}, "for its H, against 0.05 bar of H₂": {"100 °C": 0.71}, "note": "Those two gases can't be in equilibrium together. In H₂, water sets a far lower potential for O, which wasn't calculated."}}, {"charge": "+1", "starting_structures": "2, of which 1 trapped their charge elsewhere in the film and 1 gave electrons to the conduction band", "no_form": "r²SCAN found none here, and the hybrids weren't tried."}, {"charge": "0", "starting_structures": "39", "hydrogen_is": "two H on metals", "hydrogen": [{"nearest_O_Å": 2.438, "its_metals": "Zn at 1.60 Å (3 O), Zn at 1.62 Å (3 O)", "other_H_Å": 2.558, "Bader_charge_e": -0.34}, {"nearest_O_Å": 2.625, "its_metals": "In at 1.74 Å (4 O)", "other_H_Å": 2.558, "Bader_charge_e": -0.37}], "from_the_chosen_site_Å": 1.31, "film's_change": {"furthest_move": "O by 1.24 Å", "move_over_0.5_Å": "3 O and 2 Zn", "bonds_broken": "1 In–O and 5 Zn–O", "bonds_made": "1 In–O and 3 Zn–O"}, "atoms_within_3.5_Å_xyz": "H 0.16 -0.98 0.81; H -0.16 0.98 -0.81; Zn 0.72 -1.28 -0.66; Zn 1.34 -1.28 1.88; O 0.96 -0.74 -2.44; O -0.58 0.96 2.52; In -1.42 2.16 -0.99; O 2.53 0.38 1.57; O -2.01 -1.78 1.58; Zn 1.42 1.12 -2.59; O -0.40 -3.12 -0.85; O 2.25 2.16 -1.23; Zn -1.22 -0.74 3.04; O 2.47 -2.12 -0.88; O -3.19 0.88 -0.76; In -3.32 -0.85 0.38", "H's_wavenumbers_cm⁻¹": [1746, 1653, 1327, 543, 486, 440], "formation_energy_eV": {"r²SCAN": 3.29, "HSE06": 3.07, "DD-PBE0": 3.07, "HISS": 3.1, "HSE06, relaxed": 3.07}, "to_add_for_a_free_energy_eV": {"for its O, against 0.2 bar of O₂": {"100 °C": -0.37}, "for its H, against 0.05 bar of H₂": {"100 °C": 0.61}, "note": "Those two gases can't be in equilibrium together. In H₂, water sets a far lower potential for O, which wasn't calculated."}}], "level_(+2/0)_from_the_conduction_edge_eV": {"r²SCAN": 1.01, "HSE06": 0.86, "DD-PBE0": 0.57, "HISS": 0.43, "HSE06, relaxed": 0.84}, "stable_charge_at_the_conduction_edge,_before_any_hop": {"r²SCAN": "+2", "HSE06": "+2", "DD-PBE0": "+2", "HISS": "+2", "HSE06, relaxed": "+2"}, "those_methods_agree_on_it": true, "formation_energy_of_this_site's_vacancy_with_no_H,_before_any_settling_elsewhere,_by_charge_eV": {"+2": {"r²SCAN": 3.24, "HSE06": 3.37, "DD-PBE0": 3.96, "HISS": 4.45, "HSE06, relaxed": 3.39}, "0": {"r²SCAN": 2.87, "HSE06": 2.51, "DD-PBE0": 2.52, "HISS": 2.78, "HSE06, relaxed": 2.49}}, "energy_of_filling_it_from_H₂,_for_each_H,_with_electrons_at_the_conduction_edge_eV": {"from charge 0 to 0": {"r²SCAN": 0.21, "HSE06": 0.28, "DD-PBE0": 0.27, "HISS": 0.16, "HSE06, relaxed": 0.29}, "from charge +2 to 0": {"r²SCAN": 0.03, "HSE06": -0.15, "DD-PBE0": -0.45, "HISS": -0.67, "HSE06, relaxed": -0.16}}, "note_on_the_runs": "A run of rough relaxations has up to four, with the time of all and the steps of the longest.", "run_times": ["rough r²SCAN relaxations of a search, in our DFT code, 19 runs (168 to 169 atoms): 49 to 748 s each on 4 vCPUs (AMD EPYC, Intel Xeon).", "relaxations with a learned potential, and not DFT, 2 runs (169 atoms): 7 s each on one shared H100.", "rough r²SCAN relaxations of a search, in our DFT code, 10 runs (168 to 169 atoms): 52 to 815 s each on 8 vCPUs (AMD EPYC).", "r²SCAN relaxation and single point, in our DFT code, 3 runs (168 to 169 atoms): 157 to 159 s each on 8 vCPUs (AMD EPYC).", "single points in HSE06, DD-PBE0, HISS, with the search for lower states, in our DFT code, 2 runs (168 to 169 atoms): 39 to 42 s each on one H200.", "HSE06 relaxation and single point, in our DFT code, 3 runs (168 to 169 atoms): 20 to 28 s each on one H200.", "r²SCAN force constants by finite differences, in our DFT code, 3 runs (168 to 169 atoms): 188 to 412 s each on 8 vCPUs (AMD EPYC).", "single points in HSE06, DD-PBE0, HISS, with the search for lower states, in our DFT code (169 atoms): 49 s on one H100.", "the molecule O₂ in each method, in our DFT code (2 atoms): 246 s on 8 vCPUs (AMD EPYC).", "the molecule H₂ in each method, in our DFT code (2 atoms): 141 s on 8 vCPUs (AMD EPYC).", "single points in r²SCAN, HSE06, DD-PBE0, HISS, with the search for lower states, in our DFT code (168 atoms): 130 s on one H200.", "single points in HSE06, with the search for lower states, in our DFT code (168 atoms): 42 s on one H100."]}